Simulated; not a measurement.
{"formula": "Mg3In8", "space_group": "C2/m", "property": "optical response and colour of a metal", "method": {"name": "r²SCAN", "program": "dft", "known_error": "In our tests on 21 metals, its reflectance near 633 nm missed the measured one by 4 percentage points in the median, but by 19 to 28 in copper, TiN and AuAl₂, and in an earlier test by 38 in VN."}, "notes": ["The spectrum is that of independent particles, without local fields or spin–orbit coupling. The free electrons' damping isn't calculated, but taken as 0.1 eV. The transitions between bands are smeared by 0.1 eV, and their lifetimes, which would smooth peaks and dips, are left out.", "A reflectance is a flat surface's at normal incidence, and the colour is that of its mirror reflection in daylight. They and ε are means over polarisations. The film is free-standing and has that mean ε, and the sunlight is AM1.5G. The sphere is far smaller than the wavelength, and a value for a range is a mean over photon energy.", "The lowest plasmon is taken as the first energy at which ε₁ rises through zero with an ε₂ under 2, or under 5 if that zero is sharp. The strongest peak of energy loss can lie far higher. Over 8 eV ε₁ often grazes zero, so the plasmon can be many eV wide, and another zero could have counted. Its energy hasn't been tested against measurement."], "values": {"unscreened_plasma_energy_of_free_electrons_eV": 7.62, "least_unscreened_plasma_energy_over_polarisations_eV": 7.47, "polarisation_of_plasmon_and_onset": "none, as they are those of the mean ε", "lowest_plasmon_eV": 11.29, "interband_onset_eV": null, "reflectance_percent": {"450 nm": 90, "550 nm": 90, "633 nm": 90, "650 nm": 90}, "permittivity_at_633_nm": {"ε1": -42, "ε2": 17}, "interband_ε2": {"0.5 eV": 166, "0.75 eV": 114, "1 eV": 94, "1.25 eV": 62, "1.5 eV": 35, "2 eV": 15, "3 eV": 4.4, "5 eV": 0.86}, "plasmonic_quality_−ε1/ε2_at_633_nm": 2.5, "colour_CIELAB": {"L*": 96, "a*": 0, "b*": 0, "C*": 0}, "sunlight_absorbed_by_an_opaque_piece_percent": 11, "daylight_through_a_10_nm_film_percent": 14, "width_of_hyperbolic_range_eV": 0.0, "absorption_of_a_small_sphere_in_water_um2_per_um3": {"400 to 700 nm": 3.6, "700 to 1350 nm": 0.98}, "mean_interband_ε2_from_800_to_2500_nm": 88}, "structure": {"cell": {"a": 10.419, "b": 4.515, "c": 11.73, "beta": 104.87}, "sites": [["Mg", "2a", 0, 0, 0], ["Mg", "4i", 0.0936, 0, 0.6376], ["In", "4i", 0.1797, 0, 0.2745], ["In", "4i", 0.2739, 0, 0.9097], ["In", "4i", 0.3679, 0, 0.5449], ["In", "4i", 0.4529, 0, 0.1815]], "relaxed_in": "r²SCAN", "starting_structure": "a calculated one from the Alexandria database"}, "ground_state": {"method": "r²SCAN", "program": "dft", "energy_above_hull_meV_per_atom": 25, "magnetic_order": "none"}, "notes_on_the_results": {"notes": ["The free electrons' plasma energy is 7.62 eV (7.7 along b, 7.7 at 6° from a and 7.5 nearly perpendicular to the ab plane). With the transitions between bands, the lowest plasmon lies at 11.29 eV, where the mean ε₁ rises through zero and ε₂, with the free electrons' part, is 0.07.", "The mean ε₂ of the transitions between bands is already over 1 at 0.3 eV, the lowest energy that is looked at, so no onset is given. But it falls under 1 higher up. Counting only energies below 5 eV, it stays there longest from 4.77 eV, and that stretch lasts up to 20 eV, as far as is looked. A clear window, in which it stays under 1 just above the plasmon, is looked for only where the plasmon lies under 5 eV.", "At 633 nm, depending on the polarisation, the reflectance runs from 87 to 91%, a contrast of 4 points.", "The absorption of a small sphere of it in water has no strong, clear peak between 0.5 and 5 eV, but rises to 76 μm² per μm³ by 5 eV. The sphere's plasmon needs ε₁ near −3.5 and a small ε₂."]}, "run_times": {"this_property": ["r²SCAN single point with independent-particle optics (11 atoms, 288 k-points, 144-point k-mesh for the optics, 145 bands, k·p interpolation between the k-points): 65 s on 16 vCPUs (AMD EPYC)."]}}